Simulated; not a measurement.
{"title": "A matched pair for the selective deposition of Mo: MoCl₅, with BuSH as the inhibitor, on Mo(110) and on Si₂N₂O", "precursor": "MoCl₅ [molybdenum pentachloride]", "inhibitor": "BuSH [butanethiol]", "co-reactant": "H₂ [hydrogen]", "series": ["Selective deposition: MoCl₅ [molybdenum pentachloride], after BuSH [butanethiol], on two surfaces. The first is bare Mo(110), and the second is each member in turn"], "method": "Plane-wave PAW DFT, on periodic slabs. Learned potentials quenched any glass and proposed the poses and paths, and r²SCAN+rVV10 refined the lowest, so it gives the structures, bond lengths and charges. The other functionals' energies are single points on those structures, with hybrids only where the slab has a gap. A lower pose or path may exist, and only a few sorts of first reaction were searched. On a layer those were up to three sorts at what is left of the surface, and one attack on the inhibitor.", "known_errors": "Such calculations failed our test of whether they predict a measured selectivity. A kinetic rule, which we fixed beforehand, turned their energies into a call of growth on one surface, on the other, or with no selectivity. It was right for 22 of 50 published cases (44%), where always saying “no selectivity” is right for 25. Of the 25 selective cases it got 6 and had 3 backwards, and it called 9 of the other 25 selective. Where all the functionals agreed it was right for 19 of 38. On 24 further cases it got 11, as does that same guess. This tests the slabs, the energies and that rule together, and says nothing of any one energy's accuracy. The simpler comparisons of rates that are given here weren't tested themselves, and neither they nor the methods' agreement should be read as a forecast of whether or where a film grows. Each surface is one small, ideal patch, which is taken to stay as it is. A rate is that of the most reactive site that was found, however scarce, so a face with few such sites can seem as reactive as one with many. Steps, grain boundaries, dirt, later reactions, the precursor's decomposition in the gas and the growth of nuclei are left out, so a ratio of first steps' rates isn't a film's selectivity. This method's transition states missed our check against measurements: r²SCAN+rVV10 put 18 of 19, mostly of small molecules on silicon and metals, lower against the gas than experiments do, and was off by 0.38 eV on average (76% of their mean size, or 3.7 decades in a rate at 250 °C), and rev-vdW-DF2 by 0.30 eV (59%). A second check judged r²SCAN+rVV10's mean errors by pass marks that we fixed beforehand. Its measurements are mostly of small molecules, and its desorptions mostly of weakly bound ones, near 200 K. The 55 free-energy barriers to desorption from metals were 22% off, mostly too high, which passes, but is no better than guessing one value for all (rev-vdW-DF2 was 30% off, mostly too low, and misses). Without Au and Ag r²SCAN+rVV10's error is 32%, which would miss. The 31 on bare oxides and graphite were 18% off, which passes (rev-vdW-DF2 was 29% off, and misses). The 20 prefactors of desorption were 1.5 decades off, mostly too high, which only just passes, but is no better than guessing one value for all. The 16 free-energy barriers to a first reaction on metals were 26% off, mostly too low, which misses (rev-vdW-DF2 was 26% off, mostly too low, and misses). The 14 free-energy barriers to a layer's decomposition on metals were 51% off, mostly too high, which misses, and is no better than guessing one value for all (rev-vdW-DF2 was 50% off, and misses). The worst was four times too high, in a perfect layer that left its fragments no free site, and 3 more layers gave no value. The 10 chances that a precursor reacts at a collision were 4.2 decades off, too high in 8, which misses, and is no better than guessing one value for all (rev-vdW-DF2 was 4.0 decades off, too high in 8, and misses). About half of those references are our estimates from the dose that saturates a face, whereas the calculation is for its best site. The 12 chances that H₂ or CH₄ reacts at a collision with a metal were 1.6 decades off, too high in 12, which passes (rev-vdW-DF2 was 1.0 decades off, too high in 10, and passes). The 43 full layers' densities were 27% off, which misses. On metals the outcome was right for 42 of 43 molecules that react on heating, and 18 of 27 that leave whole, which misses. Another 5 of its slowest cases hadn't ended. No rate was checked for a precursor of Mo, Ru or Hf, on a native oxide, or for any precursor on a layer. The Si₂N₂O slab isn't in its lowest form. The values here count from the slab as it was prepared, unless they say otherwise.", "definitions": "Energies are electronic ones, in eV, with no zero-point term. A binding energy, a top and a reaction energy count from the surface and the molecule apart, and are negative where they lie lower. A reaction's top is its highest saddle, or what stands in for one, and its products may lie higher still. Its barrier is that top above the whole molecule's bound state, as it's given. No barrier was searched between that state and the gas or a path's start, so the desorption barrier is taken as the binding's size. A reaction's values are those of the site where its path was followed, and its product may lie lower at another. A table of the fastest reaction's rates takes each method's own fastest at each temperature. But on a layer each reaction's way in from the gas was followed too, and gives the top where it's the harder step. A layer's loss counts from the intact layer, with any co-reactant apart. It's that of one of the better-held molecules, so a weaker one may go sooner, and the last ones later. A method that has no value for it is given r²SCAN+rVV10's in the fates. Those and the uptakes are a freshly dosed layer's, before any co-reactant. A star marks what is bound to the surface, and ·H a molecule or ligand that has taken up a hydrogen.", "rates": {"about": "Rates are by transition-state theory, from each named method's energies on r²SCAN+rVV10's structures, with a value for each temperature. The spread is the range of the methods' logarithms. rev-vdW-DF2 and optB88-vdW are close kin, so their agreement shows little. Gases are ideal, with their translation, rigid rotation, symmetry number and spin. Calculated vibrations are r²SCAN+rVV10's harmonic ones, of the whole molecule and of the surface's light atoms that it engages. A small imaginary one counts as real, and any under 50 cm⁻¹ is raised to that. Vibrations from the clean face are r²SCAN+rVV10's harmonic ones for the same sort of state without the inhibitor, so they leave out any entropy that crowding takes. Estimated vibrations come from a rule of ours, which turns a gas's rigid motions into soft vibrations and is fitted to calculated ones, so their prefactors are only typical ones. On 919 calculated states, most of them outside that fit, it misses the free energy's thermal part by 12% on average (about 13-fold in a rate at 280 °C), and by far more with bulky ligands, so it's shifted to match a like calculated state where there is one. Every site is taken to cover 0.2 nm², to match the calculated one, to ignore its neighbours and to trap each molecule that strikes it while it's empty. Desorption follows from that by detailed balance. “At once” marks a constant over kT/h, about 10¹³ s⁻¹, where this theory fails and no spread is given. A reaction's rate is how fast an unreacted site is converted for good, if that were its only reaction. A product can fall back until its by-product leaves, or until a further step uses it up, which is assumed to take a second. Only the time that a site spends unreacted is counted, unless a reaction's note says otherwise, so a rate can exceed that step's. A reaction with no barrier, whose product lies below the bound molecule, is taken straight from the gas, with no wait as that molecule, so its rate is an upper limit. A layer's group that leaves as a molecule counts as lost only once it's in the gas. An H atom that splits off an arriving molecule on a metal is assumed not to return. The rate includes the wait for a molecule, so it can't exceed the collisions, and methods that all reach that limit may still differ on the barrier. Tunnelling, other conformers and a weakly bound molecule's free gliding are left out, so the spread isn't the whole error. These are single steps on an ideal face, and not rates of growth.", "celsius": [250, 400, 550], "pressures_Pa": {"precursor": 10, "inhibitor": 100, "co-reactant": 100}}, "surfaces": {"Mo(110)": {"is": "bare Mo(110)", "work_function_eV": {"r²SCAN+rVV10": 4.74}}, "Si₂N₂O": {"is": "amorphous Si₂N₂O with 1.7 NH₂, 3.4 OH and 3.4 NH per nm²", "note": "This is one patch of 1.2 nm² of one glass, whose sites differ from each other and from other patches'. Its top has tetrahedra that share an edge, which may be unusually reactive.", "slab's_band_edges_from_the_vacuum_eV": {"r²SCAN+rVV10": {"highest_filled": -5.58, "lowest_empty": -1.13}, "HSE06-D3(BJ)": {"highest_filled": -6.24, "lowest_empty": -1.03}}}}, "precursor_on_the_clean_surfaces": {"Mo(110)": {"doubts": ["Some of these results are doubtful; see the notes after them."], "whole_molecule": {"held_by": "4 bonds between its Mo and the face's Mo and 8 bonds between its Cl and the face's Mo", "shortest_distances_Å": {"its Mo to the face's Mo": 2.58, "its Cl to the face's Mo": 2.41}, "its_most_stretched_bond": "Mo–Cl, by 16%", "bader_charge_of_the_bound_molecule_e": -1.8, "binding_energy_eV": {"r²SCAN+rVV10": -6.78, "rev-vdW-DF2": -6.31, "optB88-vdW": -6.23, "spread": "0.55 eV (8%)"}, "vibrations": "calculated", "desorption": {"log10_prefactor_per_second_at_400_C": 17.4, "log10_rate_constant_per_second": {"r²SCAN+rVV10": [-46.6, -32.3, -23.3], "rev-vdW-DF2": [-42.0, -28.8, -20.4], "optB88-vdW": [-41.3, -28.2, -19.9], "spread": [5.3, 4.1, 3.4]}}}, "fastest_reaction_by_r²SCAN+rVV10_at_400_C": {"equation": "MoCl₅ → MoCl₄* + Cl*", "doubts": ["Some of these results are doubtful; see the notes after them."], "sort": "scission of its Mo–Cl bond", "bader_charge_of_the_gas's_atoms_at_its_end_e": -2.19, "reaction_energy_eV": {"r²SCAN+rVV10": -7.56, "rev-vdW-DF2": -6.98, "optB88-vdW": -6.85, "spread": "0.71 eV (9%)"}, "vibrations": "calculated", "notes_on_the_results": {"doubts": ["No barrier was found on the path to its product, so its rate is an upper limit."]}}, "notes_on_the_results": {"doubts": ["The search for poses also met a reacted state (MoCl₅ → MoCl₃* + Cl* + Cl*) at about -7.7 eV in r²SCAN+rVV10, below the bound molecule and every product on the surface that is given. No path to it is given, so the molecule may be held more firmly than these values and rates suggest."]}}, "Si₂N₂O": {"cell": "1.18 nm², 115 atoms before the gas, 1×1 k-points and 540 eV", "doubts": ["Some of these results are doubtful; see the notes after them."], "whole_molecule": {"held_by": "1 bond between its Mo and the face's O and 3 hydrogen bonds between its Cl and the face's H", "shortest_distances_Å": {"its Mo to the face's O": 1.85, "its Cl to the face's H": 2.13}, "its_most_stretched_bond": "Mo–Cl, by 7%", "bader_charge_of_the_bound_molecule_e": -0.43, "binding_energy_eV": {"r²SCAN+rVV10": -2.06, "rev-vdW-DF2": -1.83, "optB88-vdW": -2.07, "HSE06-D3(BJ)": -2.25, "spread": "0.42 eV (20%)"}, "vibrations": "calculated", "desorption": {"log10_prefactor_per_second_at_400_C": 18.7, "log10_rate_constant_per_second": {"r²SCAN+rVV10": [0.2, 4.3, 6.9], "rev-vdW-DF2": [2.3, 6.0, 8.3], "optB88-vdW": [0.1, 4.2, 6.9], "HSE06-D3(BJ)": [-1.6, 2.9, 5.8], "spread": [3.9, 3.1, 2.5]}}}, "fastest_reaction_by_r²SCAN+rVV10_at_400_C": {"equation": "O–H* + MoCl₅ → O–MoCl₄* + HCl", "doubts": ["Some of these results are doubtful; see the notes after them."], "sort": "exchange of its Cl with the face's O–H", "lengths_at_its_top_Å": {"O–H, parting": 4.22, "Mo–Cl, parting": 4.95, "Mo–O, forming": 1.79}, "reaction_energy_with_the_by_product_in_the_gas_eV": {"r²SCAN+rVV10": -0.78, "rev-vdW-DF2": -0.68, "optB88-vdW": -0.86, "HSE06-D3(BJ)": -1.07, "spread": "0.39 eV (50%)"}, "desorption_barrier_of_the_by_product_eV": {"r²SCAN+rVV10": 0.28, "rev-vdW-DF2": 0.23, "optB88-vdW": 0.28, "HSE06-D3(BJ)": 0.29, "spread": "0.06 eV (21%)"}, "vibrations": "calculated", "log10_prefactor_per_second_at_400_C": 14.5, "notes_on_the_results": {"doubts": ["Its saddle is very loose, or another motion's."]}}, "other_reactions": [{"equation": "N–H* + MoCl₅ → N–MoCl₄* + HCl", "r²SCAN+rVV10": {"reaction_energy_with_the_by_product_in_the_gas_eV": -0.39}, "notes_on_the_results": {"doubts": ["At its path's end the HCl has given its proton to another atom, so its desorption energy includes its forming again."]}}], "notes_on_the_results": {"doubts": ["One of the face's protons moved to, or well towards, another atom under the bound molecule. The binding includes that, and no barrier to it was searched for."]}}}, "inhibitor_on_the_clean_surfaces": {"Mo(110)": {"whole_molecule": {"held_by": "2 bonds between its S and the face's Mo", "shortest_distances_Å": {"its S to the face's Mo": 2.42}, "bader_charge_of_the_bound_molecule_e": -0.24, "binding_energy_eV": {"r²SCAN+rVV10": -2.05, "rev-vdW-DF2": -1.85, "optB88-vdW": -1.84, "spread": "0.21 eV (10%)"}, "vibrations": "calculated", "desorption": {"log10_prefactor_per_second_at_400_C": 17.8, "log10_rate_constant_per_second": {"r²SCAN+rVV10": [-0.9, 3.3, 5.9], "rev-vdW-DF2": [1.0, 4.8, 7.1], "optB88-vdW": [1.1, 4.9, 7.2], "spread": [2.0, 1.6, 1.3]}}}, "fastest_reaction_by_r²SCAN+rVV10_at_400_C": {"equation": "BuSH → C₄H₉S* + H*", "sort": "a reaction in which its S–H bond parts", "lengths_at_its_top_Å": {"S–H, parting": 1.41}, "bader_charge_of_the_gas's_atoms_at_its_end_e": -1.1, "reaction_energy_eV": {"r²SCAN+rVV10": -3.77, "rev-vdW-DF2": -3.44, "optB88-vdW": -3.4, "spread": "0.37 eV (10%)"}, "vibrations": "calculated and estimated", "log10_prefactor_per_second_at_400_C": 12.4}, "other_reactions": [{"equation": "BuSH → SBu* + H*, by S–H scission", "r²SCAN+rVV10": {"reaction_energy_eV": -3.78}}, {"equation": "BuSH → C₄H₉S* + H*, by C–H scission", "r²SCAN+rVV10": {"reaction_energy_eV": -2.39}}]}, "Si₂N₂O": {"cell": "1.18 nm², 115 atoms before the gas, 1×1 k-points and 540 eV", "whole_molecule": {"held_by": "1 hydrogen bond between its H and the face's N and 1 hydrogen bond between its S and the face's H", "shortest_distances_Å": {"its H to the face's N": 2.04, "its S to the face's H": 2.65}, "bader_charge_of_the_bound_molecule_e": -0.01, "binding_energy_eV": {"r²SCAN+rVV10": -0.73, "rev-vdW-DF2": -0.67, "optB88-vdW": -0.85, "HSE06-D3(BJ)": -0.8, "ωB97M-V": -0.73, "spread": "0.18 eV (25%)"}, "vibrations": "calculated", "desorption": {"log10_prefactor_per_second_at_400_C": 16.8, "log10_rate_constant_per_second": {"r²SCAN+rVV10": [11.0, 12.3, 13.1], "rev-vdW-DF2": [11.6, 12.8, "at once"], "optB88-vdW": [9.8, 11.4, 12.4], "HSE06-D3(BJ)": [10.3, 11.8, 12.7], "ωB97M-V": [11.1, 12.4, 13.2], "spread": [1.8, 1.4, null]}}}, "fastest_reaction_by_r²SCAN+rVV10_at_400_C": {"equation": "NH₂* + BuSH → SBu* + NH₃", "sort": "condensation of its S–H with the face's N–H group", "lengths_at_its_top_Å": {"S–H, parting": 2.72, "H–N, forming": 1.01, "Si–S, forming": 2.16}, "desorption_barrier_of_the_by_product_eV": "The products lie under 0.1 eV higher apart than where the path ended, which may be a strained state.", "vibrations": "calculated", "log10_prefactor_per_second_at_400_C": 11.5}, "other_reactions": [{"equation": "BuSH → SBu* + H*, by S–H scission, opening one of the face's Si–N bonds", "r²SCAN+rVV10": {"reaction_energy_eV": -0.88}, "notes_on_the_results": {"doubts": ["At 400 °C its product mostly falls back."]}}, {"equation": "OH* + BuSH → SBu* + H₂O"}]}}, "inhibitor_layers": {"Mo(110)": {"form": "a layer of C₄H₉S from BuSH, held by S–Mo bonds (BuSH → C₄H₉S* + ½ H₂)", "molecules_in_the_cell": 9, "molecules_per_nm2": 5.9, "height_Å": 7.8, "bonds_to_the_face": {"S–Mo": {"for_each_molecule": 3.0, "mean_Å": 2.52}}, "share_of_the_face_hidden_from_above": 1.0, "widest_opening_from_above_Å": 0.0, "widest_opening_with_one_missing_Å": 0.5, "energy_of_adding_the_first_eV": {"r²SCAN+rVV10": -3.02, "rev-vdW-DF2": -2.81, "optB88-vdW": -2.8, "spread": "0.22 eV (7%)"}, "loss_by_heat": {"equation": "C₄H₉S* → C₄H₉* + S*", "doubts": ["Some of these results are doubtful; see the notes after them."], "reaction_energy_eV": {"r²SCAN+rVV10": -0.21, "rev-vdW-DF2": -0.24, "optB88-vdW": -0.14, "spread": "0.10 eV (48%)"}, "vibrations": "calculated and estimated", "notes_on_the_results": {"doubts": ["By r²SCAN+rVV10 at 400 °C its product mostly falls back, so its rate of crossing is an upper limit on its decomposing by this path.", "In C₄H₉S* → C₄H₉* + S* nothing was followed to the gas. Its products were reached by no joined path, and may still lie far above their lowest places. So the molecule may decompose nearly as fast as it crosses that top.", "Its reaction energy is that of a lower form of the product, to which no way was calculated.", "The layer is crowded, in that its weakest molecule gains 0.7 eV less than a lone one in r²SCAN+rVV10. Any one molecule's loss can relieve that, so a fast loss may only thin the layer."]}}, "loss_by_H₂": {"equation": "C₄H₉S* + H₂ → BuSH + H*", "doubts": ["Some of these results are doubtful; see the notes after them."], "reaction_energy_with_the_by_product_in_the_gas_eV": {"r²SCAN+rVV10": 1.88, "rev-vdW-DF2": 1.78, "optB88-vdW": 2.0, "spread": "0.22 eV (12%)"}, "vibrations": "calculated", "log10_rate_per_molecule_per_second": {"r²SCAN+rVV10": [-10.2, -4.6, -2.1], "rev-vdW-DF2": [-7.8, -3.8, -1.6], "optB88-vdW": [-9.7, -5.4, -2.9], "spread": [2.4, 1.6, 1.3]}, "notes_on_the_results": {"doubts": ["Its saddle is that of one stage of the reaction, and wasn't joined to the reactants and the product, so a higher one may lie on the way.", "The saddle relaxes back to a split H₂, whose energy is known only in r²SCAN+rVV10. The other methods' rates shift that by their median difference in 35 like losses on this face.", "This is of H₂'s binding. No bound state of the whole molecule was found.", "The layer is crowded, in that its weakest molecule gains 0.7 eV less than a lone one in r²SCAN+rVV10. Any one molecule's loss can relieve that, so a fast loss may only thin the layer."]}}}, "Si₂N₂O": {"form": "a layer of C₄H₉S from BuSH, held by S–Si bonds, in place of some of the face's NH₂ (BuSH + NH₂* → C₄H₉S* + NH₃)", "doubts": ["Some of these results are doubtful; see the notes after them."], "molecules_in_the_cell": 2, "molecules_per_nm2": 1.7, "height_Å": 3.6, "bonds_to_the_face": {"S–Si": {"for_each_molecule": 1.0, "mean_Å": 2.1}}, "share_of_the_face_hidden_from_above": 0.57, "widest_opening_from_above_Å": 5.3, "widest_opening_with_one_missing_Å": 7.0, "face's_protons_left_in_the_cell": {"N–H": 4, "O–H": 4}, "energy_of_adding_the_first_eV": {"r²SCAN+rVV10": -0.38, "rev-vdW-DF2": -0.35, "optB88-vdW": -0.48, "HSE06-D3(BJ)": -0.49, "ωB97M-V": -0.4, "spread": "0.14 eV (37%)"}, "notes_on_the_results": {"doubts": ["By r²SCAN+rVV10 this form wouldn't be taken up in 100 s at 100 Pa and then stay for a second, between 100 and 300 °C, so the layer may not form.", "The layer that we call full hides 57% of the face, not counting the face's own groups, and has an opening 5.3 Å wide. Molecules in another form might fill that."]}}}, "precursor_on_a_full_layer": {"Mo(110)": {"note": "These take the layer as given, though r²SCAN+rVV10 doesn't show it to stay at 250 or 400 or 550 °C.", "cell": "1.54 nm², with 214 atoms in the slab and its layer, 2×2 k-points and a cutoff of 510 eV", "doubts": ["Some of these results are doubtful; see the notes after them."], "whole_molecule": {"held_by": "the charge that it has traded with the surface, with no bond or hydrogen bond, going by distances", "shortest_distances_Å": {"its Mo to an inhibitor's H": 2.75}, "height_of_its_Mo_above_the_undisturbed_layer's_highest_heavy_atom_Å": 2.9, "bader_charge_of_the_bound_molecule_e": -0.74, "binding_energy_eV": {"r²SCAN+rVV10": -1.75, "rev-vdW-DF2": -1.33, "optB88-vdW": -1.53, "spread": "0.42 eV (24%)"}, "vibrations": "estimated", "desorption": {"log10_prefactor_per_second_at_400_C": 16.8, "log10_rate_constant_per_second": {"r²SCAN+rVV10": [1.4, 4.8, 7.0], "rev-vdW-DF2": [5.4, 8.0, 9.6], "optB88-vdW": [3.5, 6.5, 8.4], "spread": [4.0, 3.2, 2.6]}}}, "notes_on_the_results": {"doubts": ["The whole precursor binds more strongly once it has entered between the inhibitors, which is listed as a reaction.", "The bound precursor is partly or wholly an ion, with no bond to the face or the layer. Such ions repel, so this binding holds only for about one to a cell, and doesn't show that they would fill the sites. No hybrid checked that transfer of charge, which semilocal functionals tend to overstate."]}}, "Si₂N₂O": "It wasn't calculated, since this layer isn't shown to stay at any of these temperatures, by any of the methods."}, "precursor_on_a_layer_with_one_molecule_missing": {"Mo(110)": {"note": "These take the layer as given, though r²SCAN+rVV10 doesn't show it to stay at 250 or 400 or 550 °C.", "cell": "1.54 nm², with 200 atoms in the slab and its layer, 2×2 k-points and a cutoff of 510 eV", "doubts": ["Some of these results are doubtful; see the notes after them."], "not_searched": ["The products of scission of its Mo–Cl bond didn't keep their bonds as DFT relaxed them."], "whole_molecule": {"held_by": "the charge that it has traded with the surface, with no bond or hydrogen bond, going by distances", "shortest_distances_Å": {"its Cl to an inhibitor's H": 2.59}, "height_of_its_Mo_above_the_undisturbed_layer's_highest_heavy_atom_Å": 1.5, "bader_charge_of_the_bound_molecule_e": -0.89, "binding_energy_eV": {"r²SCAN+rVV10": -2.23, "rev-vdW-DF2": -1.7, "optB88-vdW": -1.92, "spread": "0.53 eV (24%)"}, "vibrations": "estimated", "desorption": {"log10_prefactor_per_second_at_400_C": 16.8, "log10_rate_constant_per_second": {"r²SCAN+rVV10": [-3.3, 1.2, 4.1], "rev-vdW-DF2": [1.8, 5.2, 7.3], "optB88-vdW": [-0.2, 3.6, 6.0], "spread": [5.1, 4.0, 3.2]}}}, "fastest_reaction_by_r²SCAN+rVV10_at_400_C": {"doubts": ["Some of these results are doubtful; see the notes after them."], "sort": "an attack at the S that anchors the inhibitor, with a ligand going to the face's Mo", "reaction_energy_eV": {"r²SCAN+rVV10": -4.33, "rev-vdW-DF2": -4.27, "optB88-vdW": -4.29, "spread": "0.06 eV (1%)"}, "vibrations": "estimated", "log10_prefactor_per_second_at_400_C": 12.2, "notes_on_the_results": {"doubts": ["A constrained structure stands in for its transition state, so its rate is rough.", "Its top is a structure with the whole precursor held where its way in between the inhibitors was hardest in the learned potential. That top, and so the barrier, are those of getting in between the inhibitors, and not of the change in bonds.", "The surface without what leaves was built afresh from the undisturbed layer, which gave a lower form than the search's own. No path to that form was searched.", "Other bonds changed too, or an inhibitor was pushed up, and the energies include that."]}}, "notes_on_the_results": {"doubts": ["The whole precursor binds more strongly once it has entered between the inhibitors, which is listed as a reaction.", "The bound precursor is partly or wholly an ion, with no bond to the face or the layer. Such ions repel, so this binding holds only for about one to a cell, and doesn't show that they would fill the sites. No hybrid checked that transfer of charge, which semilocal functionals tend to overstate."]}}, "Si₂N₂O": "It wasn't calculated, since this layer isn't shown to stay at any of these temperatures, by any of the methods."}, "comparison": {"about": "These are calculated steps on ideal slabs, and no forecast of whether or where a film grows, even where the methods agree. A rule that we built on such steps called 22 of 50 published cases of selective deposition rightly (44%), where always saying “no selectivity” gets 25. What follows comes from the same states as the rates above. The precursor's uptake is how often an empty site gains it for at least a second. Where the bound molecule stays that long, every collision is assumed to count, less any that a calculated saddle before that state turns back. Otherwise it's the collisions times the chance of its likeliest reaction that leaves its central atom there. It has a range where a product can fall back or carry that atom off, or where the whole molecule, if it ignored its neighbours, would fill most sites but leaves within a second, as the further step that uses that state up takes a second or no time. Where r²SCAN+rVV10 has a by-product leave within that second, its calculated exit is the further step, and gives no range. By our own criterion the inhibitor stays where a lone molecule takes the layer's form within 100 s at 100 Pa, and then can't return to the gas within a second. A form that loses an H to a metal, or an acidic one to a bare metallic nitride's N or a metal's adsorbed O (whose hop to the metal is assumed), stays instead unless it's over 0.2 eV uphill in free energy, with that H adsorbed or gone as H₂ at 0.1 Pa, and always where we lack the H's energy. The layer is then taken to be complete, unless heat removes one of its molecules, or takes one over the top of a scission on a metal (other than a β hydrogen's), within a second, which may only thin it, and the precursor then has no rate. Nor has it where a form that wouldn't last crosses such a top, or loses one of two fragments other than H, sooner than it returns to the gas. Otherwise, where no form stays the surface is taken to be clean, though a few molecules may still break there, and where only another form does, whose layer wasn't calculated, the precursor has no rate. A layer is full by our own cut-off on what a further molecule gains, and a missing molecule's site is as it was before the inhibitor came. Further bonds, cross-links and reactions of a molecule's leftover ligands are left out, and only a few sorts of loss were searched. A form that has given off a by-product is assumed not to return, though on a hydroxylated oxide it might, by taking a neighbouring OH's proton.", "the_inhibitor's_fate": {"Mo(110)": {"r²SCAN+rVV10": ["thins or decomposes", "thins or decomposes", "thins or decomposes"], "rev-vdW-DF2": ["thins or decomposes", "thins or decomposes", "thins or decomposes"], "optB88-vdW": ["thins or decomposes", "thins or decomposes", "thins or decomposes"]}, "Si₂N₂O": {"r²SCAN+rVV10": ["reacts too slowly to stay", "reacts too slowly to stay", "reacts too slowly to stay"], "rev-vdW-DF2": ["reacts too slowly to stay", "reacts too slowly to stay", "reacts too slowly to stay"], "optB88-vdW": ["reacts too slowly to stay", "reacts too slowly to stay", "reacts too slowly to stay"], "HSE06-D3(BJ)": ["reacts too slowly to stay", "reacts too slowly to stay", "reacts too slowly to stay"], "ωB97M-V": ["reacts too slowly to stay", "reacts too slowly to stay", "reacts too slowly to stay"]}}, "log10_of_the_precursor's_uptake_on_Mo(110)_over_that_on_Si₂N₂O": {"without the inhibitor": {"r²SCAN+rVV10": [0.0, 0.0, 0.1], "rev-vdW-DF2": [0.0, 0.1, 0.4], "optB88-vdW": [0.0, 0.0, 0.0], "spread": [0.0, 0.1, 0.4]}}, "at_400_C": {"without the inhibitor": "By r²SCAN+rVV10, on Mo(110) the precursor binds by 6.8 eV and stays, and is assumed to be taken up at every collision, which is an upper limit, as any barrier on its way in is left out. On Si₂N₂O the precursor is taken up by reacting (O–H* + MoCl₅ → O–MoCl₄* + HCl), at about 10^4 s⁻¹. Its calculated uptake is within tenfold on the two by all 3 methods. It's over 1 s⁻¹ on both by all 3 methods."}}, "run_times": {"about": "Measured hours of all the calculations that this pair draws on, most of which other records share. A card is a GPU.", "programs": ["dft", "dft", "PET-MAD-S 1.6.0", "simple-dftd3 1.7"], "r²SCAN+rVV10": {"core_hours": 1999.73}, "rev-vdW-DF2": {"core_hours": 309.66}, "optB88-vdW": {"core_hours": 261.13}, "HSE06-D3(BJ)": {"core_hours": 61.34, "card_hours": 0.01}, "ωB97M-V": {"core_hours": 138.52}, "searches, and other runs": {"core_hours": 710.5, "card_hours": 0.32}}}